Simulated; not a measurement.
{"subject": "Diffusion of one Mo adatom on Ti(0001) under 1.5% of biaxial tension", "series": ["Adatoms on Ti(0001) under 1.5% of biaxial tension, in which the adatom changes", "Mo adatoms on Ti(0001), under strain, in which the biaxial strain changes"], "substrate": "The cell has Ti₆₄ and one adatom, in 11.78 × 11.78 Å at 60°, and is 22.2 Å high. It was cut from the hcp crystal (a = 2.901 Å in PBEsol, and r²SCAN+rVV10's c/a of 1.580), with close-packed rows along x, and its lowest 32 atoms are held. In PBEsol the slab's moments of over 0.3 μB are all parallel. The clean slab was relaxed in each semilocal method, also from one random shake, which found nothing lower by over 0.02 eV. The lowest site's slab was also relaxed without its adatom. That found nothing lower in PBEsol, r²SCAN+rVV10 and RPBE. No other reconstruction was tried, whatever the real face does.", "method": {"PBEsol": "Plane-wave PAW in the DFT code, with a cutoff of 420 eV (the middle of a smooth one), 3 × 3 k-points centred on Γ, Gaussian smearing of 0.15 eV extrapolated to zero, and a dipole correction. Spin is collinear, with a free moment. Each site and saddle is converged to 0.03 eV/Å on DFT's own forces, and each saddle's DFT curvature along its path is negative or nearly zero, unless a doubt says otherwise. Forces had an SCF tolerance of 1e-6 eV an atom, which is looser than the default. Each energy had the default, and the program's search for lower electronic states. In a magnetic slab that search keeps the order of the slab's moments.", "r²SCAN+rVV10": "Converged in the same way at its own lattice constant (+0.9%), with a cutoff of 450 eV. It had a search of its own, from PBEsol's paths.", "RPBE": "Converged in the same way at its own lattice constant (+2.3%), with a cutoff of 420 eV. It had a search of its own, from PBEsol's paths.", "search": "The learned potential PET-MAD-S v1.6.0, corrected to this case's 57 PBEsol points, proposed the structures. From 6 unlike places it found 1 site and traced 1 path between sites, and 1 exchange with one surface atom, of which DFT followed the lowest if it came within about 0.6 eV of the hops. Every energy here is DFT's, but which sites a saddle joins, and the stability of each point in other directions, rest on that corrected potential.", "left_out": "The energies have no zero-point or thermal part, and no spin–orbit coupling. The cell is neutral, and the surface has no defects but those named."}, "known_errors": ["No measurement on a strained, capped, alloyed or partly covered metal was compared. Against 87 measured barriers on flat faces, mostly of metals, r²SCAN+rVV10's median error is 26% (0.08 eV), more often too high than too low, which misses our mark of 20%. Between cases that share an adatom or a substrate and differ by over 0.1 eV, it has the right order in 169 of 186 pairs, with a mean error of 47% of the mean difference. The measurements have errors too, and those of different laboratories sometimes differ severalfold. On the 67 that all three have, the median errors are 25% in r²SCAN+rVV10, 26% in PBEsol and 19% in RPBE.", "Against 26 measured adsorption energies of metal atoms, nearly all on metals, r²SCAN+rVV10's median error is 26% (0.53 eV; always guessing the measured median gives 15%), and it binds too strongly in 21. That misses our mark of 10%.", "A harder search from other starts, begun on another potential, was made for 24 random cases of this sort. It changed none of 31 barriers by over 0.03 eV, and 2 more had a value in only one of the searches. Rearranged structures are only met by chance, and it met one over 0.1 eV below the usual search's lowest in 1 of those cases. In one its lowest site was 1.6 eV (20%) higher.", "In 15 random cases on flat metals, two more layers with a finer k-mesh and more vacuum changed barriers by a mean of 0.01 eV (2% of their mean size) and at most 0.03 eV, and adsorption energies by a mean of 0.04 eV (1% or less of their mean size) and at most 0.14 eV. In 1 case the larger cell gave no barrier. In one more the two cells' lowest sites were unlike structures, 2.8 eV apart.", "In 11 random cases on flat metals, a wider cell changed barriers by a mean of 0.01 eV (3% of their mean size) and at most 0.07 eV, and adsorption energies by a mean of 0.04 eV (1% of their mean size) and at most 0.11 eV. In one more the two cells' lowest sites were unlike structures, 1.1 eV apart."], "meanings": "An adsorption energy is from the clean slab and the free atom, and is negative where the atom binds. A barrier for hopping is the highest saddle on the lowest route that was found from the adatom's lowest site to a copy of it, less that site's energy. A structure counts as rearranged, and not as a site, if an atom of the slab has left its place, or if the adatom lies over 2 Å below where it would touch the slab from above (by covalent radii). In an exchange the adatom takes a surface atom's place, and that atom becomes the adatom. Its barrier also counts from the lowest site.", "doubts": ["Some of these results are doubtful; see the notes after them."], "energies_eV": {"barrier for hopping, in the easiest direction": {"PBEsol": 0.231, "r²SCAN+rVV10": 0.075, "RPBE": 0.163}, "barrier for exchange with a surface atom": {"PBEsol": 0.37, "RPBE": 0.81}, "adsorption energy": {"PBEsol": -5.572, "r²SCAN+rVV10": -3.982, "RPBE": -4.16}, "energy after an exchange, from the adatom's lowest site": {"PBEsol": -0.961}}, "not_found": ["r²SCAN+rVV10 has no barrier for exchange with a surface atom, as it didn't converge on a saddle at the top of the path."], "agreement_between_methods": ["The barrier for hopping spans 0.156 eV among these 3 methods, or 100% of their mean size.", "The adsorption energy spans 1.590 eV among these 3 methods, or 35% of their mean size.", "Of the easiest hop and exchange, the easiest hop is lower in PBEsol and RPBE.", "They agree on the sign of each energy that more than one of them gives."], "rates_per_second": {"about": "At 25, 100, 250 and 400 °C, for crossing one copy of that saddle from the site that its barrier counts from, by transition-state theory with no tunnelling or recrossing. Every method takes PBEsol's prefactors, which treat the adatom alone, on a held slab, as a quantum harmonic oscillator. The prefactors haven't been checked against measurements, and an error of 0.1 eV in a barrier changes a rate 49-fold at 25 °C and 5.6-fold at 400 °C.", "hopping, in the easiest direction": {"prefactor": "1.9e12, 1.9e12, 1.9e12, 1.9e12 (from vibrations of 2.2, 2.2 and 5.7 THz at the site, and 2.6 and 5.6 THz across the saddle)", "note": "The barrier is under 3 kT from 25 °C in r²SCAN+rVV10, and from 400 °C in RPBE. The motion is then no longer by separate hops, and the rate is only a scale.", "PBEsol": "2.4e8, 1.4e9, 1.1e10, 3.5e10", "r²SCAN+rVV10": "1.0e11, 1.8e11, 3.6e11, 5.2e11", "RPBE": "3.3e9, 1.2e10, 5.1e10, 1.1e11", "fastest_over_slowest": "4.3e2, 1.3e2, 32, 15"}, "exchange with a surface atom": {"prefactor": "1.9e12, 1.9e12, 1.9e12, 1.9e12 (assumed to be that for hopping in the easiest direction, so these rates may be tenfold off or more)", "PBEsol": "1.1e6, 1.9e7, 5.1e8, 3.2e9", "RPBE": "3.8e-2, 2.2e1, 3.0e4, 1.6e6", "fastest_over_slowest": "2.7e7, 8.8e5, 1.7e4, 2.0e3"}}, "routes_in_PBEsol": {"barrier for hopping, in the easiest direction": "Routes of this height span the whole plane. On the corrected potential one of them has 1 move, of 2.9 Å, and advances by (1.5, -2.5) Å.", "barrier for exchange with a surface atom": "On the corrected potential the Ti atom that is pushed out ends 2.2 Å from where the adatom was."}, "sites_and_saddles_in_PBEsol": {"lowest site": {"place": "an fcc hollow (above no atom of the second layer)", "nearest_neighbours_A": "2 Ti at 2.35, 1 Ti at 2.36", "height_over_the_clean_slab's_outermost_atom_A": 1.5, "most_displaced_atom_of_the_slab": "Ti, by 0.22 Å", "adatom's_Hirshfeld_moment_muB_along_the_top_layer's": -0.01, "change_in_the_work_function_eV": -0.15, "atoms_around_the_adatom_A": "Mo 0.00 0.00 0.00; Ti 0.00 -1.68 -1.65; Ti -1.46 0.84 -1.65; Ti 1.46 0.84 -1.65; Ti -2.79 -1.61 -1.38; Ti 0.00 3.22 -1.38; Ti 2.79 -1.61 -1.38; Ti -1.51 -0.87 -3.74; Ti 0.00 1.75 -3.74; Ti 1.51 -0.87 -3.74"}, "saddle of the hop": {"energy_over_the_lowest_site_eV": 0.231, "place": "0.6 Å from an hcp hollow (above an atom of the second layer)", "nearest_neighbours_A": "1 Ti at 2.25, 2 Ti at 2.50", "height_over_the_clean_slab's_outermost_atom_A": 1.47, "most_displaced_atom_of_the_slab": "Ti, by 0.43 Å", "adatom's_Hirshfeld_moment_muB_along_the_top_layer's": 0.01, "change_in_the_work_function_eV": -0.14, "adatom's_rough_share_of_the_motion_along_the_path": 0.68, "atoms_around_the_adatom_A": "Mo 0.00 0.00 0.00; Ti 0.00 1.21 -1.90; Ti 1.40 -1.47 -1.46; Ti -1.39 -1.47 -1.46; Ti -2.74 1.06 -1.31; Ti 2.74 1.06 -1.31; Ti 0.00 -0.71 -3.75"}, "saddle of the exchange": {"energy_over_the_lowest_site_eV": 0.37, "nearest_neighbours_A": "1 Ti at 2.24, 1 Ti at 2.27, 1 Ti at 2.44", "height_over_the_clean_slab's_outermost_atom_A": 0.64, "most_displaced_atom_of_the_slab": "Ti, by 0.78 Å", "adatom's_Hirshfeld_moment_muB_along_the_top_layer's": 0.0, "change_in_the_work_function_eV": -0.04, "adatom's_rough_share_of_the_motion_along_the_path": 0.38, "atoms_around_the_adatom_A": "Mo 0.00 0.00 0.00; Ti -0.90 -1.97 -0.55; Ti 1.33 1.56 -0.99; Ti -2.21 0.87 -0.55; Ti 2.19 -1.49 -0.49; Ti 0.84 -0.77 -2.68; Ti -0.67 1.83 -2.74; Ti -2.08 -0.77 -2.69; Ti -0.66 3.50 -0.57; Ti -3.73 -1.64 -0.57; Ti 4.02 1.05 -0.62"}, "end of the exchange": {"energy_over_the_lowest_site_eV": -0.961, "nearest_neighbours_A": "1 Ti at 2.24, 1 Ti at 2.50", "height_over_the_clean_slab's_outermost_atom_A": -0.28, "most_displaced_atom_of_the_slab": "Ti, by 1.88 Å, with its neighbours 1 Mo at 2.24 Å", "place": "in the place of the atom that it pushed out", "adatom's_Hirshfeld_moment_muB_along_the_top_layer's": 0.02, "change_in_the_work_function_eV": -0.41, "atoms_around_the_adatom_A": "Mo 0.00 0.00 0.00; Ti 0.90 -0.52 1.99; Ti -1.40 0.81 -1.91; Ti 1.74 0.70 -1.98; Ti 0.26 -1.85 -1.98; Ti 1.64 2.22 0.38; Ti -1.10 -2.53 0.38; Ti -2.80 -0.08 0.41; Ti -1.33 2.46 0.41; Ti 3.02 -0.18 0.21; Ti 1.67 -2.53 0.21; Ti 0.22 3.14 -1.77; Ti -2.61 -1.76 -1.77; Ti 0.23 -0.13 -4.19; Ti 3.24 -1.87 -1.90"}}, "in_the_other_searches": {"r²SCAN+rVV10": {"lowest site": {"place": "0.5 Å from a bridge", "nearest_neighbours_A": "1 Ti at 2.29, 1 Ti at 2.55", "size_of_the_adatom's_moment_muB": 1.7}, "saddle of the easiest hop": {"place": "0.7 Å from the site atop an atom", "nearest_neighbours_A": "1 Ti at 2.22", "size_of_the_adatom's_moment_muB": 1.9}}, "RPBE": {"lowest site": {"place": "0.4 Å from an fcc hollow (above no atom of the second layer)", "nearest_neighbours_A": "2 Ti at 2.37, 1 Ti at 2.56", "size_of_the_adatom's_moment_muB": 0.17}, "saddle of the easiest hop": {"place": "0.7 Å from an hcp hollow (above an atom of the second layer)", "nearest_neighbours_A": "1 Ti at 2.27, 2 Ti at 2.60", "size_of_the_adatom's_moment_muB": 0.32}}}, "clean_surface": {"work_function_eV": {"PBEsol": 4.42, "r²SCAN+rVV10": 4.02, "RPBE": 3.94}, "top_layer's_d_band_centre_from_the_Fermi_level_eV": {"PBEsol": {"Ti": 1.02}}, "largest_Hirshfeld_moment_of_an_atom_muB": {"PBEsol": 0.86, "r²SCAN+rVV10": 1.74, "RPBE": 1.25}}, "free_atom": {"moment_muB": {"PBEsol": 6.0, "r²SCAN+rVV10": 6.0, "RPBE": 6.0}}, "notes_on_the_results": {"doubts": ["The search met a structure in which the atom has gone beneath the surface, or displaced or reacted with its atoms, and which is 0.90 eV lower in RPBE. So any barriers are those of a metastable adatom, and the barrier to that structure, which wasn't calculated, may be lower.", "The separate search in r²SCAN+rVV10 gave a lower barrier for hopping in the easiest direction. Its saddle isn't quite PBEsol's, so the difference may be a missed path's, and not the functional's.", "The methods give the adatom unlike spins at its lowest site, with 0.0 μB in PBEsol, 1.7 μB in r²SCAN+rVV10 and 0.2 μB in RPBE."]}, "run_times": ["r²SCAN+rVV10 relaxation of a bulk metal in the DFT code (2 atoms): 12 s on 8 vCPUs (AMD EPYC).", "r²SCAN+rVV10 relaxation of a clean slab (64 atoms): 1,852 s on 16 vCPUs (AMD EPYC).", "PBEsol relaxation of a bulk metal in the DFT code (2 atoms): 9 s on 8 vCPUs (AMD EPYC).", "PBEsol relaxation of a clean slab, 2 runs (64 atoms): 82 to 551 s each on 16 vCPUs (Intel Xeon).", "search for sites and paths on the learned potential PET-MAD-S v1.6.0 (65 atoms): 206 s on 8 vCPUs (AMD EPYC).", "PBEsol single points that steer the search in the DFT code, 8 runs (65 atoms): 756 to 2,950 s each on 16 vCPUs (AMD EPYC, AMD EPYC 9755, Intel Xeon, Intel Xeon Platinum 8375C).", "search for sites and paths on the learned potential PET-MAD-S v1.6.0, corrected to the DFT points so far, 24 runs (65 atoms): 154 to 931 s each on 8 vCPUs (AMD EPYC, Intel Xeon).", "PBEsol points that settle a minimum, and its search for lower states, in the DFT code, 2 runs (65 atoms): 951 to 1,810 s each on 16 vCPUs (AMD EPYC, Intel Xeon).", "PBEsol points that settle a saddle, and its search for lower states, in the DFT code, 4 runs (65 atoms): 1,224 to 4,284 s each on 16 vCPUs (Intel Xeon).", "PBEsol single point of a clean slab, with the search for lower states, in the DFT code (64 atoms): 774 s on 16 vCPUs (Intel Xeon).", "PBEsol states of a free atom in the DFT code (1 atoms): 10 s on 8 vCPUs (AMD EPYC).", "PBEsol single points for the adatom's vibrations in the DFT code, 2 runs (65 atoms): 346 to 1,182 s each on 16 vCPUs (AMD EPYC, Intel Xeon Platinum 8488C).", "r²SCAN+rVV10 single point of a clean slab, with the search for lower states, in the DFT code (64 atoms): 624 s on 16 vCPUs (Intel Xeon 6975P-C).", "r²SCAN+rVV10 states of a free atom in the DFT code (1 atoms): 25 s on 8 vCPUs (AMD EPYC).", "r²SCAN+rVV10 points that settle a minimum, and its search for lower states, in the DFT code, 3 runs (65 atoms): 931 to 1,784 s each on 16 vCPUs (AMD EPYC).", "r²SCAN+rVV10 points that settle a saddle, and its search for lower states, in the DFT code, 6 runs (65 atoms): 1,142 to 3,693 s each on 16 vCPUs (AMD EPYC, Intel Xeon, Intel Xeon 6975P-C, Intel Xeon Platinum 8488C).", "r²SCAN+rVV10 single points that steer the search in the DFT code, 5 runs (65 atoms): 478 to 2,819 s each on 16 vCPUs (AMD EPYC, AMD EPYC 9755, Intel Xeon 6975P-C).", "RPBE relaxation of a bulk metal in the DFT code (2 atoms): 9 s on 8 vCPUs (AMD EPYC).", "RPBE relaxation of a clean slab, 2 runs (64 atoms): 195 to 760 s each on 16 vCPUs (Intel Xeon, Intel Xeon Platinum 8488C).", "RPBE single point of a clean slab, with the search for lower states, in the DFT code (64 atoms): 773 s on 16 vCPUs (AMD EPYC).", "RPBE states of a free atom in the DFT code (1 atoms): 9 s on 8 vCPUs (AMD EPYC).", "RPBE points that settle a minimum, and its search for lower states, in the DFT code (65 atoms): 1,084 s on 16 vCPUs (AMD EPYC).", "RPBE points that settle a saddle, and its search for lower states, in the DFT code, 2 runs (65 atoms): 937 to 1,151 s each on 16 vCPUs (AMD EPYC, Intel Xeon 6975P-C).", "RPBE points that settle a saddle, and its search for lower states, in the DFT code, 6 runs (65 atoms): 55 to 98 s each on one H100.", "RPBE single points that steer the search in the DFT code, 11 runs (65 atoms): 18 to 41 s each on one H100.", "RPBE points that settle a minimum, and its search for lower states, in the DFT code, 3 runs (65 atoms): 54 to 94 s each on one H100.", "PBEsol points that settle a saddle, and its search for lower states, in the DFT code, 4 runs (65 atoms): 59 to 84 s each on one H100.", "PBEsol points that settle a minimum, and its search for lower states, in the DFT code, 2 runs (65 atoms): 78 to 97 s each on one H100.", "PBEsol relaxation of a clean slab (64 atoms): 27 s on one H100.", "PBEsol single point of a clean slab, with the search for lower states, in the DFT code (64 atoms): 29 s on one H100.", "r²SCAN+rVV10 relaxation of a clean slab (64 atoms): 26 s on one H100.", "r²SCAN+rVV10 single point of a clean slab, with the search for lower states, in the DFT code (64 atoms): 28 s on one H100.", "RPBE relaxation of a clean slab (64 atoms): 19 s on one H100.", "RPBE single point of a clean slab, with the search for lower states, in the DFT code (64 atoms): 22 s on one H100."]}